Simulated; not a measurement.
{"formula": "Fe3PtAs8", "space_group": "P2/m", "property": "magnetic ground state among collinear orders", "method": {"name": "r²SCAN", "program": "dft", "known_error": "On metals of V to Ni other than oxides and halides in our tests, it told rightly whether a magnet has a net moment or is an antiferromagnet in 82 of 96, made strong magnets' net moments 14% too large on average, and gave moments to 13 of 22 that have no magnetic order. Its competing phases and elements may have used any of our builds. Put on one zero, their energies agreed within 0.13 meV per atom in nine of ten, but about one magnetic run in fifty ended in another state."}, "notes": ["The moments are spins alone, and a site's is that within a sphere whose radius is about 0.4 of its atom's shortest bond.", "A label such as Fe1 counts that element's sites, in the structure's order.", "The values with spin–orbit coupling rest on a further run, with no atom moved and the spins started along c. All the others leave it out.", "Moments that are too large can reverse the polarisation's sign, as they do in iron.", "r²SCAN puts the magnetic metals Cr, Fe and Co too low in energy beside many of their compounds, so one that has been made can seem unstable, most of all where that element is among its competing phases.", "In our tests r²SCAN made most magnetic metals' net moments too large, a few by over half. A weak moment can be several times too large, and even a large one may not be real."], "caution": "Some of these results are doubtful; see the notes after them.", "values": {"magnetic_order": "ferrimagnetic", "kind_of_order_is_decided_in_this_method": false, "net_moment_μB_per_formula_unit": 0.13, "magnetisation_T": 0.008, "site_moments_μB": {"Fe1": 1.87, "Fe2": -0.97}, "spin_polarisation_at_fermi_level_percent": -29, "with_spin_orbit": {"sizes_of_spin_moments_μB": {"Fe": {"from": 0.97, "to": 1.88}}, "net_spin_moment_μB_per_formula_unit": 0.19}, "without_it_on_the_same_k_points": {"sizes_of_spin_moments_μB": {"Fe": {"from": 0.97, "to": 1.89}}, "net_spin_moment_μB_per_formula_unit": 0.19}, "list_of_orders": [{"order": "spins opposed in none of the Fe1–Fe1 pairs at 3.16 Å, none of the Fe1–Fe2 pairs at 4.23 Å, all at 4.26 Å and all of the Fe2–Fe2 pairs at 6.05 Å", "energy_meV_per_magnetic_atom": -7.7}, {"order": "spins opposed in none of the Fe1–Fe1 pairs at 3.16 Å, half of the Fe1–Fe2 pairs at 4.23 Å, half at 4.26 Å and all of the Fe2–Fe2 pairs at 6.05 Å", "energy_meV_per_magnetic_atom": -7.2}, {"order": "spins opposed in none of the Fe1–Fe1 pairs at 3.16 Å, none of the Fe1–Fe2 pairs at 4.23 Å, all at 4.26 Å and none of the Fe2–Fe2 pairs at 6.05 Å", "energy_meV_per_magnetic_atom": -6.7}, {"order": "parallel spins", "energy_meV_per_magnetic_atom": 0}, {"order": "the ground state's order (spins opposed in none of the Fe1–Fe1 pairs at 3.16 Å, all of the Fe1–Fe2 pairs at 4.23 Å, all at 4.26 Å and none of the Fe2–Fe2 pairs at 6.05 Å)", "energy_meV_per_magnetic_atom": 4.2}, {"order": "spins opposed in all of the Fe1–Fe1 pairs at 3.16 Å, half of the Fe1–Fe2 pairs at 4.23 Å, half at 4.26 Å and none of the Fe2–Fe2 pairs at 6.05 Å", "energy_meV_per_magnetic_atom": 42}]}, "structure": {"cell": {"a": 5.159, "b": 3.187, "c": 12.006, "beta": 89.83}, "sites": [["Fe", "1a", 0, 0, 0], ["Fe", "2n", 0.4964, 0.5, 0.7518], ["Pt", "1c", 0, 0, 0.5], ["As", "2m", 0.1867, 0, 0.6926], ["As", "2m", 0.1948, 0, 0.1826], ["As", "2n", 0.3158, 0.5, 0.9321], ["As", "2n", 0.333, 0.5, 0.4271]], "relaxed_in": "r²SCAN", "starting_structure": "a guess, made by putting other elements into a structure that a learned potential had relaxed, and scaling its cell"}, "ground_state": {"method": "r²SCAN", "program": "dft", "energy_above_hull_meV_per_atom": 37}, "notes_on_the_results": {"notes": ["Another order lies about as low in the rougher runs, and the net moment is small, so the kind of order isn't decided.", "By their coarse meshes of k-points, the list's energies can be several meV off.", "The polarisation is averaged over about 0.1 eV, and is negative since it favours the minority spin.", "Spins are parallel out to 3.19 Å, and opposed in all of the Fe1–Fe2 pairs at 4.23 Å and in all at 4.27 Å.", "This is the lowest state found from 25 collinear starts. The list's distances and energies, per Fe, are from rougher runs with fewer k-points, on the structure relaxed from parallel spins. With the two compared states relaxed and with the full k-points, this state lies 14.1 meV per Fe below parallel spins. The order that is lowest in the list ends 2.1 meV per Fe above this one. The list leaves out further states, from −2.1 up."]}}